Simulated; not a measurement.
{"formula": "Sm2SCl4", "space_group": "C2/c", "property": "shifts of the vibrations at Γ with pressure", "method": {"name": "harmonic modes at Γ, from force constants by perturbation theory in r²SCAN, in cells with 2% less and more volume, with the shape and atoms relaxed", "program": "Our DFT code, with our own scripts for the modes and their slopes", "known_error": "In our tests on 14 insulators without moments, half of 62 measured slopes, all under 10 cm⁻¹ per GPa, were met within 0.4, and nine in ten within 1.1."}, "notes": ["A Grüneisen parameter is −d ln ν/d ln V, and a slope is that times the frequency over the bulk modulus, both at zero pressure and 0 K.", "In our tests, two codes' Grüneisen parameters differed by up to 0.15 for lines above 170 cm⁻¹, and mostly by up to 0.4 for those from 90 to 150, and none under 90 was compared. For a line near 90 cm⁻¹ that pressure softens fast, they were −5.9 and −4.4.", "Polar modes are taken at their transverse frequencies.", "The cell's angles change too, so the axes' changes needn't add up to the volume's.", "Our tests of these vibrations against measurement had no crystal with a partly filled 4f shell in the core.", "The remaining notes are on the crystal's structure and ground state.", "Sm is calculated as trivalent, with its 4f electrons held in the core, so their moment and levels are left out. Its PAW file is pslibrary's, regenerated with an added f projector that was set by agreement with VASP.", "Sm's empty 4f level may really lie below the conduction band, and narrow the gap.", "The gap in r²SCAN is usually too narrow, unless a real 4f level lies inside it."], "structure": {"cell": {"a": 15.259, "b": 6.429, "c": 7.032, "beta": 98.06}, "sites": [["Sm", "8f", 0.1073, 0.2072, 0.0778], ["S", "4e", 0, 0.9347, 0.25], ["Cl", "8f", 0.0885, 0.3952, 0.4245], ["Cl", "8f", 0.2202, 0.0804, 0.8198]], "relaxed_in": "r²SCAN", "starting_structure": "a measured one from the Crystallography Open Database"}, "values": {"highest_mode_slope_cm-1_per_GPa": 7.8, "highest_mode_gruneisen_parameter": 1.34, "least_gruneisen_parameter_of_modes_from_50_cm-1": 0.9, "modes": [{"frequency_cm-1": 58, "symmetry": "Bg", "allowed_in": "Raman", "gruneisen_parameter": 3.3, "slope_cm-1_per_GPa": 3.6, "kinetic_energy_and_motion": "Sm 84%, Cl 15%"}, {"frequency_cm-1": 70, "symmetry": "Au", "allowed_in": "infrared", "gruneisen_parameter": 3.6, "slope_cm-1_per_GPa": 4.8, "kinetic_energy_and_motion": "Sm 69%, Cl 26%"}, {"frequency_cm-1": 74, "symmetry": "Ag", "allowed_in": "Raman", "gruneisen_parameter": 0.9, "slope_cm-1_per_GPa": 1.3, "kinetic_energy_and_motion": "Cl 90%"}, {"frequency_cm-1": 74, "symmetry": "Bu", "allowed_in": "infrared", "gruneisen_parameter": 2.1, "slope_cm-1_per_GPa": 3.0, "kinetic_energy_and_motion": "Cl 61%, Sm 38%"}, {"frequency_cm-1": 83, "symmetry": "Bg", "allowed_in": "Raman", "gruneisen_parameter": 1.0, "slope_cm-1_per_GPa": 1.6, "kinetic_energy_and_motion": "Sm 75%, Cl 23%"}, {"frequency_cm-1": 84, "symmetry": "Ag", "allowed_in": "Raman", "gruneisen_parameter": 1.2, "slope_cm-1_per_GPa": 2.0, "kinetic_energy_and_motion": "Sm 88%"}, {"frequency_cm-1": 92, "symmetry": "Au", "allowed_in": "infrared", "gruneisen_parameter": 1.2, "slope_cm-1_per_GPa": 2.2, "kinetic_energy_and_motion": "Cl 86%"}, {"frequency_cm-1": 96, "symmetry": "Bg", "allowed_in": "Raman", "gruneisen_parameter": 1.6, "slope_cm-1_per_GPa": 2.9, "kinetic_energy_and_motion": "Cl 60%, Sm 39%"}, {"frequency_cm-1": 98, "symmetry": "Ag", "allowed_in": "Raman", "gruneisen_parameter": 2.2, "slope_cm-1_per_GPa": 4.1, "kinetic_energy_and_motion": "Sm 51%, Cl 49%"}, {"frequency_cm-1": 106, "symmetry": "Bu", "allowed_in": "infrared", "gruneisen_parameter": 1.7, "slope_cm-1_per_GPa": 3.4, "kinetic_energy_and_motion": "Sm 63%, Cl 36%"}, {"frequency_cm-1": 117, "symmetry": "Au", "allowed_in": "infrared", "gruneisen_parameter": 1.8, "slope_cm-1_per_GPa": 3.9, "kinetic_energy_and_motion": "Cl 54%, Sm 46%"}, {"frequency_cm-1": 118, "symmetry": "Bu", "allowed_in": "infrared", "gruneisen_parameter": 1.6, "slope_cm-1_per_GPa": 3.5, "kinetic_energy_and_motion": "Cl 92%"}, {"frequency_cm-1": 118, "symmetry": "Bg", "allowed_in": "Raman", "gruneisen_parameter": 1.0, "slope_cm-1_per_GPa": 2.3, "kinetic_energy_and_motion": "Sm 60%, Cl 40%"}, {"frequency_cm-1": 135, "symmetry": "Ag", "allowed_in": "Raman", "gruneisen_parameter": 2.0, "slope_cm-1_per_GPa": 5.2, "kinetic_energy_and_motion": "Sm 90%"}, {"frequency_cm-1": 137, "symmetry": "Au", "allowed_in": "infrared", "gruneisen_parameter": 0.9, "slope_cm-1_per_GPa": 2.3, "kinetic_energy_and_motion": "Cl 75%, Sm 24%"}, {"frequency_cm-1": 139, "symmetry": "Bu", "allowed_in": "infrared", "gruneisen_parameter": 2.3, "slope_cm-1_per_GPa": 6.0, "kinetic_energy_and_motion": "Cl 74%, Sm 25%; stretches Sm–Cl"}, {"frequency_cm-1": 147, "symmetry": "Ag", "allowed_in": "Raman", "gruneisen_parameter": 1.3, "slope_cm-1_per_GPa": 3.6, "kinetic_energy_and_motion": "Cl 62%, Sm 36%"}, {"frequency_cm-1": 149, "symmetry": "Bg", "allowed_in": "Raman", "gruneisen_parameter": 1.3, "slope_cm-1_per_GPa": 3.7, "kinetic_energy_and_motion": "Cl 70%, Sm 26%"}, {"frequency_cm-1": 153, "symmetry": "Bg", "allowed_in": "Raman", "gruneisen_parameter": 1.9, "slope_cm-1_per_GPa": 5.5, "kinetic_energy_and_motion": "Cl 96%"}, {"frequency_cm-1": 157, "symmetry": "Au", "allowed_in": "infrared", "gruneisen_parameter": 1.9, "slope_cm-1_per_GPa": 5.8, "kinetic_energy_and_motion": "Cl 62%, Sm 37%; stretches Sm–Cl"}, {"frequency_cm-1": 164, "symmetry": "Ag", "allowed_in": "Raman", "gruneisen_parameter": 1.2, "slope_cm-1_per_GPa": 3.8, "kinetic_energy_and_motion": "Cl 99%"}, {"frequency_cm-1": 172, "symmetry": "Bu", "allowed_in": "infrared", "gruneisen_parameter": 3.0, "slope_cm-1_per_GPa": 9.8, "kinetic_energy_and_motion": "Cl 88%; stretches Sm–Cl"}, {"frequency_cm-1": 175, "symmetry": "Au", "allowed_in": "infrared", "gruneisen_parameter": 1.81, "slope_cm-1_per_GPa": 6.0, "kinetic_energy_and_motion": "Cl 73%, Sm 26%; stretches Sm–Cl"}, {"frequency_cm-1": 179, "symmetry": "Bg", "allowed_in": "Raman", "gruneisen_parameter": 2.04, "slope_cm-1_per_GPa": 7.0, "kinetic_energy_and_motion": "Cl 85%; stretches Sm–Cl"}, {"frequency_cm-1": 191, "symmetry": "Ag", "allowed_in": "Raman", "gruneisen_parameter": 1.85, "slope_cm-1_per_GPa": 6.7, "kinetic_energy_and_motion": "Cl 94%; stretches Sm–Cl"}, {"frequency_cm-1": 195, "symmetry": "Bu", "allowed_in": "infrared", "gruneisen_parameter": 1.5, "slope_cm-1_per_GPa": 5.6, "kinetic_energy_and_motion": "Cl 78%; stretches Sm–Cl"}, {"frequency_cm-1": 208, "symmetry": "Ag", "allowed_in": "Raman", "gruneisen_parameter": 1.17, "slope_cm-1_per_GPa": 4.6, "kinetic_energy_and_motion": "Cl 55%, S 40%"}, {"frequency_cm-1": 216, "symmetry": "Au", "allowed_in": "infrared", "gruneisen_parameter": 1.05, "slope_cm-1_per_GPa": 4.3, "kinetic_energy_and_motion": "Cl 86%; stretches Sm–Cl"}, {"frequency_cm-1": 222, "symmetry": "Bu", "allowed_in": "infrared", "gruneisen_parameter": 1.71, "slope_cm-1_per_GPa": 7.2, "kinetic_energy_and_motion": "Cl 74%; stretches Sm–Cl"}, {"frequency_cm-1": 225, "symmetry": "Bg", "allowed_in": "Raman", "gruneisen_parameter": 1.33, "slope_cm-1_per_GPa": 5.7, "kinetic_energy_and_motion": "Cl 93%; stretches Sm–Cl"}, {"frequency_cm-1": 227, "symmetry": "Au", "allowed_in": "infrared", "gruneisen_parameter": 1.23, "slope_cm-1_per_GPa": 5.3, "kinetic_energy_and_motion": "Cl 52%, S 39%"}, {"frequency_cm-1": 228, "symmetry": "Ag", "allowed_in": "Raman", "gruneisen_parameter": 1.04, "slope_cm-1_per_GPa": 4.5, "kinetic_energy_and_motion": "Cl 75%; stretches Sm–Cl"}, {"frequency_cm-1": 238, "symmetry": "Bu", "allowed_in": "infrared", "gruneisen_parameter": 1.84, "slope_cm-1_per_GPa": 8.3, "kinetic_energy_and_motion": "S 76%, Cl 21%; stretches Sm–S"}, {"frequency_cm-1": 246, "symmetry": "Bg", "allowed_in": "Raman", "gruneisen_parameter": 1.21, "slope_cm-1_per_GPa": 5.7, "kinetic_energy_and_motion": "Cl 68%, S 28%; stretches Sm–Cl"}, {"frequency_cm-1": 262, "symmetry": "Ag", "allowed_in": "Raman", "gruneisen_parameter": 1.45, "slope_cm-1_per_GPa": 7.3, "kinetic_energy_and_motion": "Cl 57%, S 38%; stretches Sm–Cl"}, {"frequency_cm-1": 280, "symmetry": "Au", "allowed_in": "infrared", "gruneisen_parameter": 0.92, "slope_cm-1_per_GPa": 4.9, "kinetic_energy_and_motion": "Cl 56%, S 43%; stretches Sm–Cl"}, {"frequency_cm-1": 281, "symmetry": "Bg", "allowed_in": "Raman", "gruneisen_parameter": 1.24, "slope_cm-1_per_GPa": 6.7, "kinetic_energy_and_motion": "S 52%, Cl 44%"}, {"frequency_cm-1": 306, "symmetry": "Bu", "allowed_in": "infrared", "gruneisen_parameter": 1.14, "slope_cm-1_per_GPa": 6.6, "kinetic_energy_and_motion": "S 80%, Cl 17%; stretches Sm–S"}, {"frequency_cm-1": 308, "symmetry": "Bg", "allowed_in": "Raman", "gruneisen_parameter": 1.34, "slope_cm-1_per_GPa": 7.8, "kinetic_energy_and_motion": "S 93%; stretches Sm–S"}], "bulk_modulus_GPa": 52, "percent_change_of_axes_for_1_percent_of_volume": {"a": 0.45, "b": 0.38, "c": 0.17}}, "ground_state": {"method": "r²SCAN", "program": "our DFT code", "energy_above_hull_meV_per_atom": 2, "magnetic_order_without_4f_moments": "none"}, "notes_on_the_results": {"notes": ["A separate calculation of its harmonic spectrum, by frozen waves, found no imaginary mode at its own wavevectors."]}, "run_times": {"this_property": ["Our DFT code, r²SCAN relaxation in a fixed cell, 9 runs (14 atoms, 120 k-points): from 10 s (3 steps) to 25 s (5 steps) on 16 vCPUs (AMD EPYC), summing to 2.7 min.", "Our DFT code, r²SCAN DFPT Γ-point phonons with their ground state, 3 runs (14 atoms, 30 k-points): 96 s to 2.7 min each on 16 vCPUs, summing to 6.7 min.", "Together these used 2.5 vCPU-hours."]}}